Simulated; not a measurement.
{"formula": "Sr2Ru2Ge2C", "space_group": "C2/m", "property": "electric field gradients and quadrupole couplings", "method": {"name": "r²SCAN", "program": "dft", "known_error": "In our tests on 74 crystals, 83 quadrupole couplings of various elements lay typically 10% from the measured ones, and within 25% four times in five, though small ones can be far off."}, "notes": ["The gradients are for atoms at rest. Vzz is the tensor's principal value of largest size. A coupling is the size of eQVzz/h, for the isotope's tabulated quadrupole moment Q (Stone, IAEA, INDC(NDS)-0833, 2021)."], "caution": "Some of these results are doubtful; see the notes after them.", "values": {"sites": {"Sr": {"Vzz_1e21_V_per_m2": -1.37, "asymmetry": 0.76, "isotope": "87Sr", "quadrupole_coupling_size_MHz": 10.1, "highest_NQR_line_MHz": 1.61}, "Ru": {"Vzz_1e21_V_per_m2": 2.24, "asymmetry": 0.86, "isotope": "101Ru", "quadrupole_coupling_size_MHz": 25.0, "highest_NQR_line_MHz": 6.75}, "Ge": {"Vzz_1e21_V_per_m2": 9.49, "asymmetry": 0.66, "Vzz_axis": "at 61° to its shortest bond (to Ru)", "isotope": "73Ge", "quadrupole_coupling_size_MHz": 45.0, "highest_NQR_line_MHz": 7.23}, "C": {"Vzz_1e21_V_per_m2": -3.52, "asymmetry": 0.31}}}, "structure": {"cell": {"a": 11.395, "b": 4.23, "c": 7.451, "beta": 127.21}, "sites": [["Sr", "4i", 0.4392, 0, 0.6948], ["Ru", "4i", 0.189, 0, 0.0796], ["Ge", "4i", 0.1831, 0, 0.7434], ["C", "2a", 0, 0, 0]], "relaxed_in": "r²SCAN", "starting_structure": "a calculated one from the Alexandria database"}, "ground_state": {"method": "r²SCAN", "program": "dft", "energy_above_hull_meV_per_atom": 0, "magnetic_order": "none"}, "notes_on_the_results": {"notes": ["By Löwdin's projections, Ge's p orbital along the axis of Vzz holds 0.88 electrons, and the two across it 1.00 each on average. These counts move charge from anions to cations, so they compare only between sites with like neighbours, and to about 0.03 electron. In our tests an imbalance of under 0.2 electron followed the gradient poorly.", "At Sr, Ru and C, a coarser mesh of k-points may change the gradient by up to a quarter, or by 0.04 × 10²¹ V/m² where it is small.", "Where the asymmetry is near 1, Vzz's sign and axis say little."]}, "run_times": {"this_property": ["r²SCAN single point with electric field gradients, 2 runs (7 atoms): 13 s (1,350 k-points) and 24 s (2,880 k-points) on 16 vCPUs (AMD EPYC).", "r²SCAN single point (7 atoms, 672 k-points): 12 s on 16 vCPUs (AMD EPYC).", "Together these used 13 vCPU-minutes."]}}